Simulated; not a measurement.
{"formula": "Ti2CoIn", "space_group": "C2/m", "property": "relaxed structure and formation energy", "method": {"name": "r²SCAN", "program": "dft", "known_error": "On magnetic metals in our tests, it missed measured formation enthalpies by 0.08 eV per atom and volumes by 2% on average. Its competing phases and elements may have used any of our builds. Put on one zero, their energies agreed within 0.13 meV per atom in nine of ten, but about one magnetic run in fifty ended in another state."}, "notes": ["A learned potential took the relaxation's first steps, and DFT finished it. No distortion of lower symmetry was looked for, except any that an order of spins or orbitals brings, so the crystal may be unstable against one.", "The hull is built from a list of measured and predicted phases of these elements, in the same method. Most of those were relaxed by a learned potential and then loosely by DFT, which in a few left the potential's cell as it was.", "In our tests the cohesive energies of 22 transition metals missed by 0.4 eV per atom on average, and a compound carries its elements' errors in proportion.", "The states at the Fermi level are averaged over about 0.1 eV.", "A label such as Ti1 counts that element's sites, in the structure's order.", "The formation energy is relative to ω-Ti (lower in r²SCAN than its usual form), ferromagnetic fcc Co (lower in r²SCAN than its usual form) and tetragonal In.", "r²SCAN puts the magnetic metals Cr, Fe and Co too low in energy beside many of their compounds, so one that has been made can seem unstable, most of all where that element is among its competing phases. In our tests, the formation energies of CoSb, Co₂P, Zr₂Co, HfCo₂, FeGe, FeSi and Cr₃Si lay about 0.1 to 0.2 eV per atom above measured ones, but those of Pt's alloys with Cr or Fe (CrPt₃, FePt, FePt₃ and Fe₃Pt) lay about as far below.", "r²SCAN can give a metal moments that are too large, or that the real one lacks, and can choose the wrong order."], "caution": "Some of these results are doubtful; see the notes after them.", "structure": {"cell": {"a": 12.649, "b": 3.063, "c": 6.955, "beta": 96.73}, "sites": [["Ti", "4i", 0.057, 0, 0.3115], ["Ti", "4i", 0.2363, 0, 0.6641], ["Co", "4i", 0.4063, 0, 0.4201], ["In", "4i", 0.3807, 0, 0.0332]], "relaxed_in": "r²SCAN", "before_relaxation": {"source": "a calculated one from the Alexandria database", "space_group": "C2/m", "cell": {"a": 12.592, "b": 3.104, "c": 6.987, "beta": 96.74}, "sites": [["Ti", "4i", 0.0577, 0, 0.3125], ["Ti", "4i", 0.2358, 0, 0.6634], ["Co", "4i", 0.4052, 0, 0.4227], ["In", "4i", 0.3795, 0, 0.0332]]}}, "values": {"formation_energy_eV_per_atom": -0.252, "energy_above_hull_meV_per_atom": 84, "cohesive_energy_eV_per_atom": 4.37, "band_gap_eV": 0.0, "states_at_fermi_level_per_eV_per_atom": 0.71, "unenhanced_sommerfeld_coefficient_mJ_per_K2_per_mol_of_atoms": 1.67, "density_g_per_cm3": 6.69, "volume_Å3_per_atom": 16.72, "magnetic_order": "antiferromagnetic", "kind_of_order_is_decided_in_this_method": false, "net_moment_μB_per_formula_unit": 0.0, "dimensions_of_bonding": 3, "is_polar": false, "nearest_neighbours_Å": {"Ti–Co": 2.39, "Co–In": 2.67}, "neighbours": {"Ti1": "4 Co (2 at 2.42 and 2 at 2.62 Å), 6 Ti (2 at 3.02, 2 at 3.06 and 2 at 3.14 Å) and 4 In (2 at 3.03 and 2 at 3.17 Å)", "Ti2": "3 Co (2 at 2.39 and 1 at 2.89 Å, the nearest two 80° apart), 7 Ti at 2.80 to 3.14 Å and 3 In (1 at 2.97 and 2 at 3.11 Å)", "Co": "7 Ti at 2.39 to 2.89 Å, 1 Co at 2.50 Å and 1 In at 2.67 Å", "In": "1 Co at 2.67 Å, 7 Ti at 2.97 to 3.17 Å and 3 In (2 at 3.06 and 1 at 3.11 Å)"}, "lowest_mixture_of_other_formulas": [{"formula": "TiCo", "space_group": "Pm-3m", "share_of_atoms": 0.5, "formation_energy_eV_per_atom": -0.408, "structure_is_from": "the Materials Project"}, {"formula": "TiIn", "space_group": "P4/mmm", "share_of_atoms": 0.5, "formation_energy_eV_per_atom": -0.263, "structure_is_from": "the Materials Project"}], "energy_above_that_mixture_meV_per_atom": 84}, "notes_on_the_results": {"notes": ["Learned potentials relaxed some other structures of this formula and put them higher, and DFT didn't calculate them. The nearest are in space groups Fm-3m and F-43m, and are estimated to lie about 95 and 155 meV per atom higher.", "The relaxed crystal is itself among the listed phases, one from Alexandria.", "The magnetic order is undecided, since the lowest states are too close to rank with confidence."]}, "run_times": {"relaxation_and_ground_state": ["The learned potential PET-OMat, first guess at the structure, which DFT may not use (8 atoms): 10 s on 4 vCPUs (Intel Xeon).", "r²SCAN single point, 16 runs: from 7 s (8 atoms, 240 k-points, light settings) to 2.0 min (8 atoms, 864 k-points) on 4 vCPUs, summing to 12 min.", "r²SCAN single point (16 atoms, 144 k-points, spin-polarised, light settings): 15 s on 16 vCPUs (Intel Xeon 6975P-C).", "r²SCAN relaxation, 2 runs (8 atoms, 360 k-points): 46 s (6 steps) and 1.9 min (spin-polarised, 11 steps) on 4 vCPUs (Intel Xeon).", "r²SCAN relaxation, 4 runs: from 28 s (8 atoms, 864 k-points, 4 steps) to 5.2 min (32 atoms, 80 k-points, spin-polarised, 6 steps) on 16 vCPUs (AMD EPYC), summing to 9.6 min.", "r²SCAN single point, 2 runs (16 atoms, 120 k-points, spin-polarised, light settings): 6.6 to 11 min each on 4 vCPUs (Intel Xeon).", "r²SCAN single point (16 atoms, 144 k-points, spin-polarised, light settings): 23 s on one H100 GPU.", "r²SCAN single point, 2 runs (spin-polarised, light settings): 1.7 min (16 atoms, 144 k-points) and 4.0 min (32 atoms, 72 k-points) on 16 vCPUs (AMD EPYC).", "r²SCAN single point with band energies (16 atoms, 432 k-points, bands at 270 k-points, spin-polarised): 79 s on 16 vCPUs (AMD EPYC).", "Together these used 6.7 vCPU-hours and 23 s of an H100."]}}